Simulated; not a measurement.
{"formula": "NiMnSe3", "space_group": "R-3", "property": "band gap", "method": {"name": "HSE06, without phonons or spin–orbit coupling", "program": "dft", "known_error": "In our tests HSE06 left no gap in two magnets that are measured to have one of about 1 eV or more."}, "notes": ["The calculation keeps the crystal's symmetry, so it could miss a gap that needs orbitals or charges to order, or atoms to pair.", "The remaining notes are on the crystal's structure and ground state.", "Without a U, r²SCAN can turn an insulating sulfide or selenide with moments into a metal, as r²SCAN did GaV₄S₈ in our tests, though most such metals had no gap in HSE06 either.", "r²SCAN can give a metal moments that are too large, or that the real one lacks, and can choose the wrong order."], "caution": "The crystal's structure or ground state is in some doubt; see the notes after the results.", "structure": {"cell": {"a": 6.288, "c": 16.64}, "sites": [["Ni", "6c", 0, 0, 0.1539], ["Mn", "6c", 0, 0, 0.3432], ["Se", "18f", 0.0014, 0.3128, 0.7518]], "relaxed_in": "r²SCAN", "starting_structure": "a calculated one from the Alexandria database"}, "values": {"band_gap_eV": 0.0}, "ground_state": {"method": "r²SCAN", "program": "dft", "energy_above_hull_meV_per_atom": 82, "band_gap_eV": 0.0, "magnetic_order": "ferrimagnetic", "kind_of_order_is_decided_in_this_method": false}, "notes_on_the_results": {"notes": ["It isn't counted as a half-metal in HSE06: the minority spin has a gap of 1.30 eV, but the Fermi level lies at or beyond its lower edge.", "The remaining notes are on the crystal's structure and ground state.", "The magnetic order is undecided, since the lowest states are too close to rank with confidence.", "In its magnetic order, a distortion shifts atoms by up to 0.03 Å, which is averaged out in the structure that is given."]}, "run_times": {"this_property": ["HSE06 single point with band energies, 2 runs (10 atoms, 98 k-points, bands at 12 k-points, spin-polarised): 2.4 to 2.5 min each on 16 vCPUs (AMD EPYC).", "PBEsol+U single point, 6 runs (10 atoms, 16 k-points, spin-polarised): 8 to 15 s each on 4 vCPUs, summing to 61 s.", "PBEsol+U search for the lowest filling of the orbitals (10 atoms, 16 k-points, spin-polarised, light settings): 9 s on 4 vCPUs (AMD EPYC).", "Together these used 83 vCPU-minutes."]}}